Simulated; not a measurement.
{"formula": "Y2Zn6Ge3", "space_group": "P-62m", "property": "orbital make-up of the electronic states", "method": {"name": "r²SCAN, with Löwdin's projections of the states", "program": "our DFT code", "known_error": "In our tests on 61 crystals, our DFT code and VASP agreed within 0.05 eV on a centre and 1 point on a share nine times in ten, but another choice of orbitals often changes a share by 10 to 60% of itself, and typically moves a centre by 0.1 eV, or by 0.3 for an early metal's d and 0.7 for a metal's p."}, "notes": ["Our DFT code projects the states on free atoms' orbitals, made orthogonal by Löwdin's method, and our own script averages over energy, so counts and shares are approximate.", "A shell's centre is the mean energy of the middle 80% of its filled states, over all its element's atoms, and its marks are the means around their 10% and 90% points. Its count includes its share of the bonds, so a formally empty shell has one too.", "In our tests against measurement (in arXiv:1505.05245 and arXiv:2007.11150), r²SCAN put the d states of Zn and Cd 1.6 to 3.2 eV too high.", "Energies are from the Fermi level, and states are counted down to −17 eV. A shell may have gaps between its marks, so its centre is a mean and needn't be a level. Weight in a distant band can pull a mark far out, and the centre too.", "Densities of states are of both spins, and are converged to about 5%, except beside narrow peaks and in dips. Those at the Fermi level are averaged over about 0.1 eV, so beside a steep edge they take in its tail.", "The rest of the states lies in shells that aren't named, such as most elements' outer s, or in no orbital, as between the atoms. Most metals' empty p shells aren't projected on, so their neighbours' counts and shares take in part of that weight.", "The d shell of Y is wide enough to take in part of the neighbours' states, so its weight in the filled states and at the Fermi level can be too high."], "values": {"filled_shells": {"Y 4d": {"electrons_per_atom": 2.4, "centre_eV": -2.92, "lower_mark_eV": -8.3, "upper_mark_eV": -0.6}, "Zn 3d": {"electrons_per_atom": 10.0, "centre_eV": -8.13, "lower_mark_eV": -8.6, "upper_mark_eV": -7.6}, "Ge 4s": {"electrons_per_atom": 1.5, "centre_eV": -9.54, "lower_mark_eV": -11.2, "upper_mark_eV": -4.6}, "Ge 4p": {"electrons_per_atom": 3.8, "centre_eV": -3.52, "lower_mark_eV": -7.2, "upper_mark_eV": -1.3}}, "states_at_the_fermi_level_per_eV_per_atom": 0.15, "mean_states_per_eV_per_atom_in_ranges_from_the_fermi_level": {"−1.5 to 0 eV": 0.26, "−0.3 to 0 eV": 0.14, "0 to 0.3 eV": 0.17, "0 to 1.5 eV": 0.35}, "shares_at_the_fermi_level_percent": {"Y 4d": 43, "Ge 4p": 17, "Ge 4s": 3, "Zn 3d": 2, "the rest": 36}, "states_at_the_fermi_level_per_eV_per_atom_of_its_element": {"Y 4d": 0.35, "Zn 3d": 0.005, "Ge 4s": 0.015, "Ge 4p": 0.093}}, "structure": {"cell": {"a": 7.529, "c": 3.988}, "sites": [["Y", "2c", "1/3", "2/3", 0], ["Zn", "3f", 0.1901, 0, 0], ["Zn", "3g", 0.7142, 0, 0.5], ["Ge", "3g", 0.3869, 0, 0.5]], "relaxed_in": "r²SCAN", "starting_structure": "a calculated one from the Alexandria database"}, "ground_state": {"method": "r²SCAN", "program": "our DFT code", "energy_above_hull_meV_per_atom": 12, "magnetic_order": "none"}, "notes_on_the_results": {"notes": ["Within 1.5 eV of the Fermi level the density of states, per eV and atom and averaged over about 0.1 eV, is highest (0.67) at +1.15 eV. Within 1.5 eV of the Fermi level it is lowest (0.14) at −0.20 eV."]}, "run_times": {"this_property": ["Our DFT code, r²SCAN single point with density of states (11 atoms, 324 k-points, 1,700-point k-mesh for the density of states): 29 s on 16 vCPUs (AMD EPYC)."]}}